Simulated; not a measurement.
{"property": "formation energy and charge levels of a defect in a 2D semiconductor or insulator", "host": "monolayer PtSe₂ (1T)", "formula": "PtSe2", "defect": "Pt on a site of Se beside a vacancy on a site of Se across the layer", "symbol": "Pt_Se–v_Se(across)", "series": ["Atoms on a site of Se, beside a vacancy on a site of Se across the layer, in monolayer PtSe₂, with what is put in changing", "Monolayers with Pt on the site of an anion beside a vacancy on the site of an anion across the layer, with the host changing"], "method": "Plane-wave PAW DFT in our DFT code, on a free-standing monolayer that repeats only in its plane, with no symmetry and no vibrations. r²SCAN+rVV10 made 68 rough relaxations in a cell of 36 sites at one k-point, from different sites, remade bonds, random moves and net spins, and from the lowest neutral shapes among 120 relaxations in a learned potential. The search had no starts from the learned potential PET-MAD. In 3,051 other cases its starts gave a neutral form over 0.1 eV (4% of a typical gap) below the other first starts' in 1.0%, and such a form of another defect in 2.4%. That test covered only neutral states. r²SCAN+rVV10 relaxed the lowest few at each charge in the main cell of 75 sites at Γ, and HSE06, which has no dispersion here, relaxed the lowest few of those, and each charge's shape at the next. r²SCAN+rVV10 also tried HSE06's lowest. rev-vdW-DF2 relaxed only r²SCAN+rVV10's lowest, or failing that HSE06's. Each of these three functionals has its own lattice, which is held. Forces were brought under 0.025 eV/Å. The charges from −2 to +2 were tried. The screened hybrid is a single point on HSE06's structure. It is r²SCAN with a share of exact exchange that follows the sheet's calculated screening, from 6% at short range to 100% at long range. Spin–orbit coupling is only in the values that name it, which are single points with any moment along the normal. Each listed charge's lowest state in the main cell was tested by our DFT code's search for lower electronic states. A charged cell is corrected to a lone defect by our own form of the dielectric-slab correction (after Komsa and others, Phys. Rev. X 4, 031044), with r²SCAN+rVV10's static polarisabilities and the far atoms' potentials.", "lab_check_and_known_error": "This kind missed its lab check for levels, sites and ionisation energies, and passed it for the type of doping. The levels were measured by tunnelling in Mo and W dichalcogenides on substrates, while these sheets are free, and are themselves uncertain by 0.1 to 0.35 eV. With spin–orbit shifts added, HSE06's one-electron levels missed 21 measured depths by 0.30 eV on average (14% of the gap, against a mark of 10%), mostly by being shallower, and ordered 87% of clearly different pairs rightly. Its charge transition levels missed 12 by 0.29 eV (15%), the screened hybrid's by 0.27 (14%), and both ordered only 55% rightly. HSE06 had the measured type of doping in 24 of 26 cases, and the site, shape or spin in 10 of 14, some of them measured on thicker crystals, and two hosts' ionisation energies missed by 3% on average. Before doubtful measurements were set aside those were 25 of 29, 10 of 15 and, for three hosts, 6%. No formation energy was checked against a measurement. In r²SCAN+rVV10, and mostly in Mo and W dichalcogenides, a cell about twice as large moved formation energies and levels by 0.02 eV on average (under 1% of the mean energy or gap), though a shallow carrier's can move by 0.2. In that functional VASP repeated 49 formation energies to 0.02 eV on average (0.7% of their mean size), and 99 levels to under 0.01 eV (0.3% of the gap). In 59 cases from across this kind, a search with three times the starts found an HSE06 state that was over 0.1 eV lower (4% of a typical gap) at 10 of 195 charges, by up to 0.85 eV, though at none in a Mo or W dichalcogenide.", "definitions": "A defect counts as named while its guests stay near their sites and no other atom leaves its own by most of a bond. Other defects of the same atoms, such as swaps, weren't searched in full. Charge transition levels are thermodynamic, between the lowest shapes and spins found at each charge, and include the weakly screened energy of charging a sheet in vacuum. Of the band gaps, only the screened hybrid's and G₀W₀'s have that energy too, so a level just beyond another method's edge (a negative depth) can be inside a free sheet's gap. The screened hybrid's depths can be a few tenths of an eV too large, as its gap is mostly wider than G₀W₀'s and lacks spin–orbit coupling. A substrate or a dielectric would narrow the gap, and make donors and acceptors shallower. A carrier spreads over the cell if its mean weight on the outer half of the atoms is over 60% of that on all. A charge that is only such a carrier isn't counted, and a method that doesn't hold a charge has no value for its levels. A defect that is positive at mid-gap acts as a donor, and one that is negative as an acceptor, while a neutral one may still be a deep trap. There two charges are given where a level lies within 0.1 eV, and a neutral defect's spread carrier counts as given up. The screening length is 2π times the in-plane polarisability. One-electron levels are Kohn–Sham eigenvalues above that method's valence band, aligned by the far atoms with no charge correction. They're among the ten bands on either side of the last filled one, less those that spread over the cell. Without spin or spin–orbit coupling each holds two electrons. HSE06's solid reservoirs have r²SCAN+rVV10's cells, which are scaled to its own minimum unless they hold layers, chains or molecules. In a limit that is rich in one of the host's elements, the monolayer sets the other's, and no further compound is considered. A method in which the monolayer is unstable against its elements has no such limits. Heights count from the bent sheet, and nearest atoms are in Å from the defect's middle, with z along the normal. Moments are Hirshfeld's. A small v is a vacancy.", "notes": ["HSE06 suits metals poorly, so its formation energies that rest on metallic Pt are less sure, though the levels don't rest on that. In HSE06, r²SCAN+rVV10 and rev-vdW-DF2 that metal has a cohesion of about 4.9, 6.1 and 5.9 eV an atom.", "Pt_Se–v_Se(across)(+2) fits the model of its charge poorly, so its correction is less sure.", "In HSE06 the level to the charge -2 lies well inside the conduction band, and isn't listed."], "host_values": {"lattice_constants_Å": {"HSE06": [3.692], "r²SCAN+rVV10": [3.684], "rev-vdW-DF2": [3.719]}, "bonds_in_HSE06_Å": {"Pt–Se": [2.5]}, "band_gap_eV": {"HSE06": 1.98, "screened hybrid": 2.47, "r²SCAN+rVV10": 1.57, "rev-vdW-DF2": 1.3, "r²SCAN+rVV10 with spin–orbit coupling": 1.4, "G₀W₀ from r²SCAN, on HSE06's structure": 2.35}, "valence_band_from_the_vacuum_eV": {"HSE06": -6.13, "screened hybrid": -6.44, "r²SCAN+rVV10": -5.95, "rev-vdW-DF2": -5.86, "r²SCAN+rVV10 with spin–orbit coupling": -5.75}, "static_screening_length_in_r²SCAN+rVV10_Å": 45.9, "formation_energy_eV_per_formula_unit": {"HSE06": -1.55, "r²SCAN+rVV10": -1.06, "rev-vdW-DF2": -0.88}}, "formation_energy_when_neutral_eV": {"caution": "Some of these results are doubtful; see the notes after them.", "from fcc Pt and solid Se (P3_121)": {"HSE06": 4.29, "r²SCAN+rVV10": 4.53, "rev-vdW-DF2": 4.06}, "Pt-rich": {"HSE06": 2.74, "r²SCAN+rVV10": 3.46, "rev-vdW-DF2": 3.18}, "Se-rich": {"HSE06": 5.84, "r²SCAN+rVV10": 5.59, "rev-vdW-DF2": 4.94}, "notes_on_the_results": {"caution": ["The defect overlaps its images, so this value depends on the cell's size. In r²SCAN+rVV10 it moves by +0.35 eV from Γ to the zone's boundary."]}}, "energy_to_part_it_into_its_two_neutral_defects_eV": {"HSE06": -0.47, "r²SCAN+rVV10": -0.46, "rev-vdW-DF2": -0.42}, "charge_with_the_Fermi_level_at_mid_gap": {"HSE06": "0", "screened hybrid": "0", "r²SCAN+rVV10": "0", "rev-vdW-DF2": "0"}, "charges_stable_within_the_gap": {"HSE06": [1, 0, -1], "screened hybrid": [1, 0, -1]}, "charge_transition_levels": [{"transition": "(+2/+1)", "from_the_vacuum_eV": {"HSE06": -6.57, "screened hybrid": -6.62, "r²SCAN+rVV10": -6.63, "rev-vdW-DF2": -6.58, "r²SCAN+rVV10 with spin–orbit coupling": -6.59}, "above_the_valence_band_eV": {"HSE06": -0.43, "screened hybrid": -0.18, "r²SCAN+rVV10": -0.68, "rev-vdW-DF2": -0.72, "r²SCAN+rVV10 with spin–orbit coupling": -0.83}, "below_the_conduction_band_eV": {"HSE06": 2.41, "screened hybrid": 2.65, "r²SCAN+rVV10": 2.25, "rev-vdW-DF2": 2.02, "r²SCAN+rVV10 with spin–orbit coupling": 2.23}}, {"transition": "(+1/0)", "from_the_vacuum_eV": {"HSE06": -5.66, "screened hybrid": -5.71, "r²SCAN+rVV10": -5.73, "rev-vdW-DF2": -5.75, "r²SCAN+rVV10 with spin–orbit coupling": -5.7}, "above_the_valence_band_eV": {"HSE06": 0.47, "screened hybrid": 0.73, "r²SCAN+rVV10": 0.22, "rev-vdW-DF2": 0.11, "r²SCAN+rVV10 with spin–orbit coupling": 0.05}, "below_the_conduction_band_eV": {"HSE06": 1.51, "screened hybrid": 1.74, "r²SCAN+rVV10": 1.35, "rev-vdW-DF2": 1.19, "r²SCAN+rVV10 with spin–orbit coupling": 1.35}}, {"transition": "(0/-1)", "from_the_vacuum_eV": {"HSE06": -4.72, "screened hybrid": -4.72, "r²SCAN+rVV10": -4.61, "rev-vdW-DF2": -4.58, "r²SCAN+rVV10 with spin–orbit coupling": -4.58}, "above_the_valence_band_eV": {"HSE06": 1.41, "screened hybrid": 1.72, "r²SCAN+rVV10": 1.34, "rev-vdW-DF2": 1.28, "r²SCAN+rVV10 with spin–orbit coupling": 1.17}, "below_the_conduction_band_eV": {"HSE06": 0.57, "screened hybrid": 0.75, "r²SCAN+rVV10": 0.23, "rev-vdW-DF2": 0.02, "r²SCAN+rVV10 with spin–orbit coupling": 0.23}}], "agreement_of_the_methods": "HSE06, r²SCAN+rVV10 and rev-vdW-DF2 agree on the sign of the formation energy from the elements, and span 0.47 eV, or 10% of the largest. HSE06, screened hybrid, r²SCAN+rVV10 and rev-vdW-DF2 agree on its charge at mid-gap. From the vacuum, the 4 functionals' (+2/+1) levels span 0.06 eV, or 3% of HSE06's gap. From the vacuum, the 4 functionals' (+1/0) levels span 0.09 eV, or 5% of HSE06's gap. From the vacuum, the 4 functionals' (0/-1) levels span 0.14 eV, or 7% of HSE06's gap.", "states": [{"charge": 2, "method": "HSE06", "net_spin_μB": 0, "structure": "One Pt lies 0.08 Å outwards from a site of Se, with 3 Pt at 2.54 (×2) and 2.57 Å. A site of Se is empty, and around it Pt–Pt is 3.74 (×2) and 3.77 Å, against 3.69 Å in the perfect sheet. The two sites are 3.37 Å apart.", "Bader_charges_e": ["Pt -0.09"], "one_electron_levels_in_the_gap_eV": {"HSE06": ["0.71: empty, 59% on Se, 41% on Pt", "1.30: empty, 53% on Se, 47% on Pt", "1.58: empty, 55% on Se, 45% on Pt"], "r²SCAN+rVV10 with spin–orbit coupling": ["0.18 (×2): empty", "0.67 (×2): empty", "0.95 (×2): empty", "1.39 (×2): empty"]}, "charge_correction_eV": 2.89, "nearest_atoms": ["Pt -0.91 0.53 1.35", "Pt -2.77 1.60 -0.06", "Pt 2.75 -1.59 0.05", "Pt 0.90 1.66 -0.03", "Pt -0.98 -1.61 -0.03", "Se 2.69 0.55 1.29", "Se 0.86 -2.60 1.29", "Se -2.75 -0.53 -1.33", "Se -0.92 2.65 -1.33", "Se 2.73 -3.67 -1.27", "Se 4.55 -0.53 -1.27", "Se -4.58 0.54 1.29", "Se -2.75 3.70 1.28", "Se 0.90 3.71 1.22", "Se -2.76 -2.64 1.23", "Se -0.94 -3.71 -1.32", "Se 2.75 2.67 -1.32"]}, {"charge": 1, "method": "HSE06", "net_spin_μB": 1, "structure": "One Pt lies 0.11 Å outwards from a site of Se, with 3 Pt at 2.55 Å. A site of Se is empty, and around it Pt–Pt is 3.66 (×2) and 3.70 Å, against 3.69 Å in the perfect sheet. The two sites are 3.36 Å apart.", "largest_moments_μB": ["Se 0.20", "Pt 0.17", "Se 0.08", "Se 0.08", "Pt 0.08", "Pt 0.08", "Pt 0.05"], "Bader_charges_e": ["Pt -0.11"], "one_electron_levels_in_the_gap_eV": {"HSE06": ["0.38: up, filled, 62% on Se, 38% on Pt", "1.29: up, empty, 51% on Se, 48% on Pt", "1.47: up, empty, 55% on Se, 45% on Pt", "0.96: down, empty, 55% on Se, 45% on Pt", "1.50: down, empty, 51% on Se, 49% on Pt", "1.87: down, empty, 57% on Se, 43% on Pt"], "r²SCAN+rVV10 with spin–orbit coupling": ["0.14: filled", "0.40: empty", "0.72: empty", "0.85: empty", "0.96: empty", "1.19: empty"]}, "charge_correction_eV": 0.73, "nearest_atoms": ["Pt -0.92 0.53 1.40", "Pt 2.73 -1.58 0.06", "Pt -0.93 -1.60 0.00", "Pt 0.92 1.60 0.00", "Pt -2.75 1.59 -0.05", "Se 0.88 -2.61 1.32", "Se 2.71 0.54 1.32", "Se -0.90 2.61 -1.33", "Se -2.71 -0.53 -1.33", "Se 2.74 -3.67 -1.27", "Se 4.55 -0.53 -1.27", "Se -2.74 3.69 1.29", "Se -4.57 0.52 1.29", "Se 0.91 3.69 1.24", "Se -2.74 -2.64 1.24", "Se 2.75 2.64 -1.30", "Se -0.91 -3.70 -1.30"]}, {"charge": 0, "method": "HSE06", "net_spin_μB": 0, "structure": "One Pt lies 0.15 Å outwards from a site of Se, with 3 Pt at 2.55 Å. A site of Se is empty, and around it Pt–Pt is 3.59 Å, against 3.69 Å in the perfect sheet. The two sites are 3.36 Å apart.", "Bader_charges_e": ["Pt -0.12"], "one_electron_levels_in_the_gap_eV": {"HSE06": ["0.64: filled, 58% on Se, 42% on Pt", "1.52: empty, 50% on Pt, 50% on Se", "1.77: empty, 56% on Se, 44% on Pt"], "r²SCAN+rVV10 with spin–orbit coupling": ["0.37 (×2): filled", "0.96 (×2): empty", "1.21 (×2): empty"]}, "nearest_atoms": ["Pt -0.94 0.54 1.46", "Pt -0.86 -1.58 0.04", "Pt 0.94 1.54 0.04", "Pt 2.72 -1.57 0.09", "Pt -2.74 1.58 -0.02", "Se -0.87 2.57 -1.30", "Se -2.67 -0.53 -1.30", "Se 0.91 -2.62 1.36", "Se 2.73 0.52 1.36", "Se 2.74 -3.67 -1.26", "Se 4.55 -0.53 -1.26", "Se -2.72 3.69 1.30", "Se -4.55 0.51 1.30", "Se 2.76 2.60 -1.27", "Se -0.87 -3.69 -1.27", "Se 0.93 3.68 1.28", "Se -2.72 -2.64 1.28"], "next_states_found": [{"higher_by_eV": {"HSE06": 0.21}, "net_spin_μB": 2, "structure": "One Pt lies 0.05 Å outwards and 0.05 Å sideways from a site of Se, with 3 Pt at 2.54 Å. A site of Se is empty, and around it Pt–Pt is 3.70 (×2) and 3.78 Å, against 3.69 Å in the perfect sheet. The two sites are 3.36 Å apart."}]}, {"charge": -1, "method": "HSE06", "net_spin_μB": 1, "structure": "One Pt lies 0.06 Å outwards from a site of Se, with 3 Pt at 2.55 Å. A site of Se is empty, and around it Pt–Pt is 3.68 (×2) and 3.74 Å, against 3.69 Å in the perfect sheet. The two sites are 3.36 Å apart.", "largest_moments_μB": ["Pt 0.37", "Pt 0.37", "Se 0.31", "Se 0.31", "Pt -0.30", "Se -0.30", "Pt 0.10"], "Bader_charges_e": ["Pt -0.15"], "one_electron_levels_in_the_gap_eV": {"HSE06": ["0.47: up, filled, 60% on Se, 40% on Pt", "0.74: up, filled, 56% on Se, 44% on Pt", "1.90: up, empty, 55% on Se, 45% on Pt", "0.56: down, filled, 61% on Se, 39% on Pt", "1.89: down, empty, 55% on Se, 45% on Pt"], "r²SCAN+rVV10 with spin–orbit coupling": ["0.15 (×2): filled", "0.43: filled", "0.51: filled", "0.72: filled", "1.23: empty", "1.32 (×2): empty"]}, "charge_correction_eV": 0.74, "nearest_atoms": ["Pt -0.91 0.53 1.36", "Pt 2.73 -1.58 0.03", "Pt -2.75 1.59 -0.04", "Pt 0.93 1.63 -0.02", "Pt -0.95 -1.61 -0.02", "Se 0.89 -2.60 1.27", "Se 2.69 0.53 1.27", "Se -2.74 -0.54 -1.31", "Se -0.90 2.64 -1.31", "Se -2.74 3.70 1.29", "Se -4.58 0.52 1.29", "Se 2.73 -3.69 -1.28", "Se 4.56 -0.52 -1.28", "Se 2.76 2.67 -1.30", "Se -0.93 -3.73 -1.30", "Se 0.90 3.82 1.35", "Se -2.86 -2.69 1.35"], "next_states_found": [{"higher_by_eV": {"HSE06": 0.21}, "net_spin_μB": 3, "structure": "One Pt lies on a site of Se, with 3 Pt at 2.54 Å. A site of Se is empty, and around it Pt–Pt is 3.73 (×2) and 3.76 Å, against 3.69 Å in the perfect sheet. The two sites are 3.37 Å apart."}]}], "lowest_neutral_shapes_of_the_search": [{"method": "r²SCAN+rVV10, roughly, in the small cell", "above_the_lowest_eV": 0.0, "net_spin_μB": 0, "structure": "One Pt lies 0.10 Å outwards from a site of Se, with 3 Pt at 2.55 Å. A site of Se is empty, and around it Pt–Pt is 3.60 Å, against 3.68 Å in the perfect sheet. The two sites are 3.41 Å apart."}, {"method": "r²SCAN+rVV10, roughly, in the small cell", "above_the_lowest_eV": 1.6, "net_spin_μB": 0, "structure": "One Pt lies 1.32 Å along the normal and 0.85 Å sideways from a site of Pt, with 3 Se at 2.36 and 2.38 (×2) Å and 1 Pt at 2.56 Å. From it, that site's other neighbours are 1 Se at 3.64 Å. One Pt lies 0.80 Å inwards and 0.59 Å sideways from a site of Se, with 1 Se at 2.37 Å and 3 Pt at 2.56, 2.58 and 2.62 Å. A site of Se is empty, and around it Pt–Pt is 3.79 Å, against 3.68 Å in the perfect sheet. The sheet bends by 0.2 Å across the cell."}], "run_times": ["r²SCAN+rVV10 single point in our DFT code (36 atoms): 16 s on 4 vCPUs (AMD EPYC).", "r²SCAN+rVV10 rough relaxations of the search, up to eight in turn, in our DFT code, 16 runs (35 atoms): 46 to 709 s each on 4 vCPUs (AMD EPYC 9755).", "relaxations with a learned potential, and not DFT (35 atoms): 7 s on one shared H100.", "r²SCAN+rVV10 single point in our DFT code, 7 runs (74 to 75 atoms): 33 to 173 s each on 16 vCPUs (AMD EPYC, AMD EPYC 9755, Intel Xeon 6975P-C).", "r²SCAN+rVV10 relaxation in our DFT code, 11 runs (74 atoms): 95 to 267 s each on 16 vCPUs (AMD EPYC 9755, Intel Xeon 6975P-C).", "HSE06 single point in our DFT code (75 atoms): 15 s on one H200.", "HSE06 relaxation in our DFT code, 11 runs (74 atoms): 11 to 21 s each on one H100.", "HSE06 search for a lower electronic state in our DFT code, 6 runs (74 atoms): 26 to 87 s each on one H100.", "r²SCAN+rVV10 search for a lower electronic state in our DFT code, 6 runs (74 atoms): 268 to 2,170 s each on 16 vCPUs (AMD EPYC 9755, Intel Xeon 6975P-C, Intel Xeon Platinum 8488C).", "screened hybrid single point in our DFT code (75 atoms): 23 s on one H200.", "screened hybrid single point with a search for a lower electronic state in our DFT code, 5 runs (74 atoms): 38 to 91 s each on one H100.", "rev-vdW-DF2 single point in our DFT code (75 atoms): 21 s on 16 vCPUs (AMD EPYC).", "rev-vdW-DF2 relaxation with a search for a lower electronic state in our DFT code, 5 runs (74 atoms): 70 to 214 s each on 16 vCPUs (AMD EPYC 9755, Intel Xeon 6975P-C).", "r²SCAN+rVV10 spin–orbit single point in our DFT code (75 atoms): 12 s on one H100.", "r²SCAN+rVV10 spin–orbit single point with a search for a lower electronic state in our DFT code, 5 runs (74 atoms): 18 to 34 s each on one H100."]}